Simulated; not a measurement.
{"formula": "MgGa2GeN4", "space_group": "I-42m", "property": "Bader charges", "method": {"name": "r²SCAN, with Bader's analysis of the density", "program": "our DFT code", "known_error": "In our tests on over 100 crystals, our DFT code's and VASP's mean charges of an element differed by 0.01 e in the median, and by about 0.3 e at most, in perchlorates, where our DFT code's match a calculation with all the electrons."}, "notes": ["A Bader charge is not an oxidation state: in a salt it's usually smaller, and in an alloy it also counts how the atoms share the space.", "Our own script averages the atoms' charges, and gives any maximum of the density on a bond between two like atoms of a non-metal or metalloid to those atoms.", "The remaining notes are on the crystal's structure and ground state.", "The gap in r²SCAN is typically 20 to 30% too narrow, by our tests."], "structure": {"cell": {"a": 4.574, "c": 8.815}, "sites": [["Mg", "2a", 0, 0, 0], ["Ga", "4d", 0, 0.5, 0.25], ["Ge", "2b", 0, 0, 0.5], ["N", "8i", 0.2319, 0.2319, 0.3742]], "relaxed_in": "r²SCAN", "starting_structure": "a calculated one from the Alexandria database"}, "values": {"mean_charges_e": {"Mg": 1.7, "Ga": 1.63, "Ge": 2.05, "N": -1.75}, "mean_basin_volumes_Å3": {"Mg": 5.1, "Ga": 9.5, "Ge": 8.8, "N": 14.8}}, "ground_state": {"method": "r²SCAN", "program": "our DFT code", "energy_above_hull_meV_per_atom": 24, "magnetic_order": "none"}, "run_times": {"this_property": ["Our DFT code, r²SCAN single point with Bader charges (8 atoms, 432 k-points): 12 s on 4 vCPUs (AMD EPYC)."]}}